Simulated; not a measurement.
{"formula": "GaCrF5", "space_group": "Immm", "property": "electronic permittivity and Born charges", "method": {"name": "HSE06 perturbation theory, with the ions held, on the structure from r²SCAN+U (U = 1 eV on Cr), in its magnetic order and averaged over that order's domains", "program": "dft", "known_error": "In our tests of HSE06 on 15 magnetic insulators, beside four in which it gave no value or didn't finish, the electronic permittivity was typically 6% from the measured one, and no crystal's mean error was much over 10%, except in two compounds of Eu, whose values were 20 and 51% too high."}, "notes": ["The indices and the reflectance, at normal incidence, hold well below the gap and above the vibrations, and the polarisability is by Clausius and Mossotti's relation. A single permittivity is a mean over directions, and the single index and the reflectance follow from the mean electronic permittivity. The principal indices are listed lowest first, and the birefringence is their spread.", "Tensors have x along a and y in the plane of a and b, and a Born tensor is that of the atom at its site's listed position, with a row for each direction of the field. An element's sites are numbered in the structure's order.", "The remaining notes are on the crystal's structure and ground state.", "In our tests on five chlorides and bromides, the gap in r²SCAN with a U was up to 1.5 eV too narrow. We have tested no fluoride, whose gap may be several eV too narrow.", "r²SCAN+U can choose the wrong magnetic order, or give one to a crystal that really has none."], "caution": "Some of these results are doubtful; see the notes after them.", "structure": {"cell": {"a": 3.749, "b": 6.281, "c": 7.639}, "sites": [["Ga", "2a", 0, 0, 0], ["Cr", "2c", 0.5, 0.5, 0], ["F", "2b", 0, 0.5, 0.5], ["F", "4g", 0, 0.2997, 0], ["F", "4i", 0, 0, 0.2456]], "relaxed_in": "r²SCAN+U (U = 1 eV on Cr)", "starting_structure": "a calculated one from the Alexandria database"}, "values": {"electronic_permittivity": 2.17, "refractive_index": 1.47, "principal_refractive_indices": [1.469, 1.473, 1.481], "birefringence": 0.012, "reflectance_below_the_gap": 0.037, "electronic_polarisability_Å3_per_formula_unit": 6.04, "electronic_permittivity_tensor": [[2.17, 0, 0], [0, 2.16, 0], [0, 0, 2.19]], "born_charges_e": [{"site": "Ga", "mean": 3.26, "tensor": [[3.24, 0, 0], [0, 3.22, 0], [0, 0, 3.33]]}, {"site": "Cr", "mean": 2.31, "tensor": [[2.32, 0, 0], [0, 1.94, 0], [0, 0, 2.67]]}, {"site": "F1", "mean": -1.15, "tensor": [[-1.92, 0, 0], [0, -0.86, 0], [0, 0, -0.67]]}, {"site": "F2", "mean": -1.11, "tensor": [[-1.18, 0, 0], [0, -1.51, 0], [0, 0, -0.64]]}, {"site": "F3", "mean": -1.1, "tensor": [[-0.64, 0, 0], [0, -0.64, 0], [0, 0, -2.02]]}]}, "ground_state": {"method": "r²SCAN+U", "program": "dft", "energy_above_hull_meV_per_atom": 60, "magnetic_order": "antiferromagnetic"}, "notes_on_the_results": {"notes": ["The structure's stability wasn't tested in HSE06. In r²SCAN+U a vibration at Γ is imaginary, at 52i cm⁻¹."]}, "run_times": {"this_property": ["HSE06 single point (14 atoms, 30 k-points, spin-polarised): 60 s on 16 vCPUs (AMD EPYC).", "HSE06 DFPT permittivity and Born charges with their ground state (14 atoms, 30 k-points, further k-points of its own for the field's response, spin-polarised): 3.1 min on 16 vCPUs (AMD EPYC).", "Together these used 65 vCPU-minutes."]}}